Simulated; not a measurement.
{"formula": "Bi2GaAlO6", "space_group": "P2_1/c", "property": "relaxed structure and formation energy", "method": {"name": "r²SCAN", "program": "dft", "known_error": "On oxides and halides in our tests, it missed measured formation enthalpies by 0.07 eV per atom and volumes by 1% on average. Its competing phases and elements may have used any of our builds. Put on one zero, their energies agreed within 0.13 meV per atom in nine of ten, but about one magnetic run in fifty ended in another state."}, "notes": ["A learned potential took the relaxation's first steps, and DFT finished it. No distortion of lower symmetry was looked for, except any that an order of spins or orbitals brings, so the crystal may be unstable against one.", "The values with spin–orbit coupling rest on a further run, with no atom moved. All the others leave it out. In our tests on four compounds of Pb, formation energies lay 0.12 eV per atom below measured enthalpies on average without the coupling, and 0.03 below with it.", "The hull is built from a list of measured and predicted phases of these elements, in the same method. Most of those were relaxed by a learned potential and then loosely by DFT, which in a few left the potential's cell as it was.", "Without spin–orbit coupling, which lowers free atoms of Tl, Pb, Bi and Po, the cohesive energy is too high.", "A label such as O1 counts that element's sites, in the structure's order.", "Our list of phases has no other structure of this formula, so none was compared.", "With spin–orbit coupling a gap in r²SCAN is usually too narrow, so it needn't be nearer the real one than the gap without."], "values": {"formation_energy_eV_per_atom": -1.931, "energy_above_hull_meV_per_atom": 80, "cohesive_energy_eV_per_atom": 4.74, "band_gap_eV": 3.11, "gap_is_direct": false, "least_direct_gap_eV": 3.41, "density_g_per_cm3": 9.02, "volume_Å3_per_atom": 11.25, "magnetic_order": "none", "formation_energy_with_spin_orbit_eV_per_atom": -1.829, "band_gap_with_spin_orbit_eV": 2.5, "least_direct_gap_with_spin_orbit_eV": 2.78, "dimensions_of_bonding": 3, "is_polar": false, "nearest_neighbours_Å": {"Al–O": 1.92, "Ga–O": 1.99, "Bi–O": 2.34}, "neighbours": {"Bi": "8 O at 2.34 to 2.65 Å [2 more O at 3.07 to 3.11 Å]", "Ga": "6 O (2 at 1.99 and 4 at 2.00 Å) [GaO₆ octahedron]", "Al": "6 O (2 at 1.92 and 4 at 1.93 Å) [AlO₆ octahedron]", "O1": "1 Al at 1.93 Å, 1 Ga at 2.00 Å (Al–O–Ga 155°) and 3 Bi (1 at 2.40, 1 at 2.60 and 1 at 2.65 Å)", "O2": "1 Al at 1.93 Å, 1 Ga at 2.00 Å (Al–O–Ga 155°) and 3 Bi (1 at 2.40, 1 at 2.61 and 1 at 2.65 Å)", "O3": "1 Al at 1.92 Å, 1 Ga at 1.99 Å (Al–O–Ga 155°) and 2 Bi at 2.34 and 2.43 Å"}, "shortest_distances_of_other_pairs_Å": {"Bi–Al": 3.15, "Bi–Ga": 3.15, "Bi–Bi": 3.79, "Ga–Al": 3.82}, "lowest_mixture_of_other_formulas": [{"formula": "Bi2Ga2Al2O9", "space_group": "Pbam", "share_of_atoms": 0.75, "formation_energy_eV_per_atom": -2.255, "structure_is_from": "the Materials Project"}, {"formula": "Bi2O3", "space_group": "P2_1/c", "share_of_atoms": 0.25, "formation_energy_eV_per_atom": -1.284, "structure_is_from": "the Materials Project"}], "energy_above_that_mixture_meV_per_atom": 80}, "structure": {"cell": {"a": 5.373, "b": 5.473, "c": 9.345, "beta": 125.06}, "sites": [["Bi", "4e", 0.2438, 0.0435, 0.7502], ["Ga", "2a", 0, 0, 0], ["Al", "2d", 0.5, 0, 0.5], ["O", "4e", 0.1768, 0.2065, 0.4625], ["O", "4e", 0.2575, 0.7152, 0.4619], ["O", "4e", 0.3297, 0.0191, 0.2547]], "relaxed_in": "r²SCAN", "before_relaxation": {"source": "a calculated one from the Alexandria database", "space_group": "P2_1/c", "cell": {"a": 5.42, "b": 5.552, "c": 9.428, "beta": 125.05}, "sites": [["Bi", "4e", 0.242, 0.0475, 0.7501], ["Ga", "2a", 0, 0, 0], ["Al", "2d", 0.5, 0, 0.5], ["O", "4e", 0.1733, 0.2039, 0.4608], ["O", "4e", 0.2583, 0.714, 0.4598], ["O", "4e", 0.3338, 0.0209, 0.2552]]}}, "notes_on_the_results": {"notes": ["Through its 8 O, Bi shares faces with 1 Ga and 1 Al, edges with 4 Bi, 2 Ga and 2 Al, and corners with 6 Bi, 1 Ga and 1 Al. Through its 6 O, Ga shares faces with 2 Bi, edges with 4 Bi, and corners with 2 Bi and 6 Al. Through its 6 O, Al shares faces with 2 Bi, edges with 4 Bi, and corners with 2 Bi and 6 Ga.", "The formation energy is relative to rhombohedral Bi, α-Ga, fcc Al and O₂ molecules.", "No moments survive from a start with parallel spins.", "The band gap is indirect, from a point near k = (0.07, 0.4, −0.07) to Γ. The least direct gap lies at Γ. Here k is in the reciprocal axes of the conventional cell.", "Without spin–orbit coupling, a wide gap in r²SCAN of an oxide of Bi is typically within about 10% of the measured edge of absorption."]}, "run_times": {"relaxation_and_ground_state": ["The learned potential PET-MAD, first guess at the structure, which DFT may not use (20 atoms): 13 s on 4 vCPUs (AMD EPYC).", "r²SCAN single point, 2 runs (20 atoms, 36 k-points): 9 s and 16 s (spin-polarised) on 4 vCPUs (AMD EPYC).", "r²SCAN single point (20 atoms, 200 k-points): 10 s on 16 vCPUs (AMD EPYC).", "r²SCAN relaxation (20 atoms, 36 k-points, 6 steps): 12 s on 16 vCPUs (AMD EPYC).", "r²SCAN single point with band energies (20 atoms, 36 k-points, bands at 97 k-points): 14 s on 16 vCPUs (AMD EPYC).", "r²SCAN single point with band energies, 2 runs (20 atoms, 36 k-points): 11 s (bands at 15 k-points) and 15 s (bands at 22 k-points) on 4 vCPUs (AMD EPYC).", "r²SCAN+SOC single point with band energies, 2 runs (20 atoms, 36 k-points): 14 s (with a search for the band edges over many further k-points) and 15 s (bands at 14 k-points) on 16 vCPUs (AMD EPYC).", "Together these used 22 vCPU-minutes."]}}